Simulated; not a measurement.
{"material": "amorphous SiO₂/largely crystalline HfO₂ with an oxide layer of 50% In and 50% Th", "family": "dipole layers between amorphous silica and largely crystalline hafnia", "design": {"dopant": "Th", "codopant": "In", "share": 50}, "added_cations_1e14_per_cm2": {"In": 3.63, "Th": 3.63}, "method": "Learned potentials made this structure. NEP89 quenched the two films, and PET-MAD relaxed them, and then, with every mass set to 25 u, melted the middle of the stack at 5000 K, held it at 3200 K for 4.5 ps, cooled it to 1400 K in 9 ps and then to 100 K, and relaxed it. r²SCAN at 500 eV (PAW, Γ point, dipole correction) then relaxed it for up to 12 steps, towards 0.12 eV/Å. Atoms tagged 0 stayed where the potentials put them, and those tagged 2 moved as one body. The undoped stacks' and crystalline oxides' values were calculated beforehand in the DFT code, with the same PAW files. A threshold shift is the vacuum step of a blank, which is the same stack with a layer of HfO₂, less this stack's.", "check_against_measurements": "This method missed its check: for six elements, differences between mean shifts were 0.32 V off, where 0.25 was allowed and predicting no change gives 0.44. That supports a large change's direction, and not its size. The other quantities are unchecked. No measured shift was compared for In. No measured shift was compared for Th.", "limits": "There is no silicon channel, gate metal or fixed charge, and the layer was put at the interface by hand. The potentials have no explicit long-range electrostatics. PET-MAD's energies favour large dipoles more than r²SCAN's do, so it probably exaggerates differences between layers. The slab's free faces can set its gap. The melt's height is fixed by an assumed volume for each oxide, which the added thickness mostly repeats.", "note": "This is one small glass. Its step scatters from glass to glass by 0.6 to 1.2 V, depending on the layer, so only the mean of many is a prediction. A state's shares are as the DFT code divides it among the atoms, and another division would give other shares.", "zero_of_the_shifts": "The blank only adds HfO₂ to HfO₂, which should shift nothing, yet its vacuum step lies 0.26 ± 0.05 V from that of the stack with no layer, for an unknown cause. So the zero of these shifts is unsure by about that much, and those from the blank were mostly more negative than the measured ones. This layer's mean shift is negative from the blank and positive from the stack with no layer, so the calculation doesn't show which way it moves a threshold.", "threshold_shift_of_all_cells_V": {"mean": -0.2, "standard_error": 0.065, "cells": 126, "mean_from_the_stack_with_no_layer": 0.063}, "r2SCAN": {"vacuum_step_hafnia_less_silica_eV": -1.161, "slab_gap_eV": 2.73, "highest_filled_state_shares": {"Si": 0.0, "O": 0.95, "Hf": 0.04, "Th": 0.0, "In": 0.0}, "lowest_empty_state_shares": {"Si": 0.05, "O": 0.55, "Hf": 0.01, "Th": 0.03, "In": 0.36}, "threshold_shift_V": -0.691, "largest_force_left_eV_per_angstrom": 1.017, "dopants": {"In": {"effective_coordination_number": 4.16, "oxygen_bond_angstrom": 2.097, "share_of_its_oxygens_on_Si": 0.62, "share_of_its_oxygens_on_Hf": 0.31}, "Th": {"effective_coordination_number": 5.34, "oxygen_bond_angstrom": 2.337, "share_of_its_oxygens_on_Si": 0.5, "share_of_its_oxygens_on_Hf": 0.55}}, "Si_O_Si_bridges": 39, "oxygens_on_one_Si": 18, "O_O_bonds": 0}, "structure_from_the_learned_potentials": {"cell_angstrom": [10.5, 10.5, 29.0], "elements": "Si Si Si O O O O O Si O O O O O O O O O Si O Si O O O Si O O O O O Si O Si O O Si Si O Si Si Si O O O Si O O O Si O O Si O Si Si O O O O O O O O Si O O O Si Si O Si Si Hf O O Hf Hf O Hf O O O O O O Hf O Hf O Hf Hf O O Hf Hf O O O O Hf O O Hf O O O O Hf Hf Hf O Hf O O O O O Hf O O O O O Hf O Hf Hf O Hf O O O Hf O Hf O O O O O Hf O O O Th O O In Th O O In O In O O O O O O O O Th Th In O", "tags": "1010001100100101101101001010101101011000111101100110110100011001010110001221222122211212222212121222111211211122111121211121212211112222212111211111111111111111111111", "positions_angstrom": [[3.671, 7.936, 10.28], [5.356, 6.507, 5.694], [5.311, 2.055, 9.014], [4.18, 5.397, 5.533], [1.628, 4.806, 5.461], [1.114, 8.47, 7.628], [5.487, 1.08, 10.289], [5.013, 2.938, 11.928], [8.049, 5.33, 5.906], [6.78, 2.412, 8.359], [4.478, 0.489, 12.802], [6.089, 2.103, 5.842], [2.906, 4.525, 7.757], [0.203, 6.714, 16.125], [0.042, 10.028, 5.829], [8.223, 3.552, 11.622], [2.46, 3.678, 12.497], [6.75, 5.894, 5.101], [2.972, 4.049, 9.259], [3.792, 7.392, 11.756], [1.043, 8.726, 6.036], [5.228, 8.105, 9.711], [2.514, 9.02, 5.477], [9.442, 9.755, 8.162], [0.659, 1.879, 9.274], [4.476, 9.098, 7.38], [2.92, 9.351, 10.324], [7.927, 3.803, 6.414], [1.428, 9.893, 12.606], [8.487, 1.21, 6.611], [9.401, 3.844, 10.553], [1.245, 0.828, 10.321], [0.017, 8.71, 8.786], [1.458, 6.148, 12.78], [3.513, 2.834, 5.82], [1.004, 5.17, 16.717], [8.192, 2.402, 12.854], [0.571, 7.324, 5.375], [4.574, 1.642, 6.193], [4.758, 7.742, 8.214], [5.481, 1.375, 11.909], [9.75, 2.474, 9.783], [6.794, 7.272, 12.554], [9.337, 8.44, 13.489], [0.358, 5.767, 5.814], [1.783, 2.993, 9.322], [0.446, 8.964, 10.298], [5.62, 6.753, 7.277], [9.351, 6.058, 8.34], [2.582, 5.155, 10.409], [8.933, 4.938, 9.442], [4.083, 9.208, 5.799], [4.452, 3.387, 9.428], [1.66, 4.896, 11.771], [9.804, 0.37, 7.033], [9.625, 7.401, 9.102], [4.896, 7.964, 5.075], [0.142, 5.61, 7.435], [4.504, 1.344, 7.798], [6.991, 1.351, 12.493], [0.437, 8.947, 18.453], [0.369, 1.413, 7.738], [4.37, 0.25, 5.376], [4.035, 3.73, 12.918], [9.456, 5.36, 5.079], [6.84, 8.503, 14.665], [3.315, 7.041, 8.38], [1.544, 9.911, 11.016], [7.872, 7.681, 13.701], [8.207, 6.273, 7.226], [3.06, 4.377, 6.134], [7.349, 2.369, 6.823], [6.7, 7.61, 18.67], [9.893, 5.121, 23.869], [6.396, 7.928, 23.924], [8.082, 10.223, 19.864], [1.147, 9.079, 23.493], [9.895, 10.371, 23.87], [8.144, 3.828, 23.498], [2.476, 5.307, 15.991], [1.145, 7.609, 22.103], [1.143, 5.085, 21.911], [2.894, 5.121, 23.865], [7.697, 0.486, 18.002], [9.58, 1.619, 12.871], [2.895, 1.245, 22.395], [1.29, 3.736, 17.829], [8.147, 9.078, 23.498], [6.392, 2.678, 23.925], [6.394, 1.242, 22.4], [1.144, 3.829, 23.493], [8.142, 2.357, 22.111], [6.427, 6.215, 20.278], [2.896, 6.495, 22.395], [8.268, 4.776, 19.843], [4.653, 10.334, 21.912], [6.251, 9.003, 20.11], [2.896, 7.931, 23.92], [4.65, 5.085, 21.913], [4.645, 3.829, 23.495], [2.787, 3.694, 20.116], [4.844, 6.658, 18.313], [1.243, 10.254, 19.666], [8.146, 7.608, 22.109], [4.131, 4.098, 18.11], [3.577, 8.591, 15.38], [8.144, 5.082, 21.914], [4.188, 4.173, 16.096], [9.798, 7.404, 18.149], [4.494, 5.208, 19.759], [4.647, 7.609, 22.107], [9.893, 1.243, 22.397], [5.646, 9.118, 17.666], [1.174, 0.839, 15.149], [9.904, 6.276, 20.215], [1.273, 1.136, 18.243], [8.144, 10.333, 21.915], [7.225, 9.865, 16.231], [6.394, 5.119, 23.872], [9.895, 0.58, 20.235], [4.153, 3.018, 14.356], [8.123, 5.853, 18.12], [1.143, 10.334, 21.911], [2.915, 2.416, 18.546], [9.898, 7.93, 23.921], [4.743, 10.297, 19.707], [4.648, 9.079, 23.495], [1.143, 2.358, 22.104], [1.072, 4.812, 19.811], [8.942, 0.275, 15.562], [6.489, 1.065, 20.262], [9.9, 3.69, 19.902], [6.396, 6.492, 22.399], [4.645, 2.359, 22.105], [9.894, 6.494, 22.396], [6.395, 10.369, 23.874], [2.896, 10.371, 23.863], [4.72, 1.34, 18.395], [2.893, 2.681, 23.919], [4.558, 5.236, 12.97], [6.583, 2.261, 18.199], [2.942, 0.95, 20.269], [9.895, 2.68, 23.922], [5.453, 5.731, 15.451], [10.359, 1.953, 16.624], [6.044, 3.322, 16.57], [2.869, 6.243, 20.299], [6.284, 5.604, 10.95], [3.615, 0.693, 14.92], [0.908, 6.036, 18.18], [10.354, 4.254, 15.865], [0.044, 6.672, 14.103], [3.153, 2.314, 16.488], [10.256, 10.448, 13.807], [7.921, 3.233, 14.222], [6.555, 3.718, 19.542], [0.178, 4.43, 11.339], [3.114, 9.231, 19.019], [5.636, 0.444, 15.661], [8.087, 8.148, 17.073], [8.538, 8.341, 19.493], [8.458, 6.247, 14.282], [7.788, 4.64, 15.892], [4.747, 7.258, 13.837], [3.755, 8.144, 17.367], [8.442, 2.989, 17.44]]}, "structure_after_r2SCAN": {"cell_angstrom": [10.5, 10.5, 29.0], "elements": "Si Si Si O O O O O Si O O O O O O O O O Si O Si O O O Si O O O O O Si O Si O O Si Si O Si Si Si O O O Si O O O Si O O Si O Si Si O O O O O O O O Si O O O Si Si O Si Si Hf O O Hf Hf O Hf O O O O O O Hf O Hf O Hf Hf O O Hf Hf O O O O Hf O O Hf O O O O Hf Hf Hf O Hf O O O O O Hf O O O O O Hf O Hf Hf O Hf O O O Hf O Hf O O O O O Hf O O O Th O O In Th O O In O In O O O O O O O O Th Th In O", "tags": "1010001100100101101101001010101101011000111101100110110100011001010110001221222122211212222212121222111211211122111121211121212211112222212111211111111111111111111111", "positions_angstrom": [[3.642, 7.742, 10.205], [5.356, 6.507, 5.694], [5.32, 2.026, 8.999], [4.18, 5.397, 5.533], [1.628, 4.806, 5.461], [1.114, 8.47, 7.628], [5.506, 0.931, 10.177], [5.244, 2.709, 11.899], [8.049, 5.33, 5.906], [6.78, 2.412, 8.359], [4.572, 0.245, 12.686], [6.089, 2.103, 5.842], [2.906, 4.525, 7.757], [0.02, 6.271, 15.987], [0.042, 10.028, 5.829], [8.213, 3.438, 11.463], [2.653, 3.616, 12.321], [6.75, 5.894, 5.101], [3.0, 4.032, 9.239], [3.712, 7.207, 11.705], [1.043, 8.726, 6.036], [5.218, 7.989, 9.729], [2.514, 9.02, 5.477], [9.442, 9.755, 8.162], [0.74, 1.827, 9.255], [4.476, 9.098, 7.38], [2.916, 9.179, 10.296], [7.927, 3.803, 6.414], [1.49, 9.888, 12.562], [8.487, 1.21, 6.611], [9.514, 3.796, 10.484], [1.404, 0.764, 10.239], [0.017, 8.71, 8.786], [1.595, 6.021, 12.814], [3.513, 2.834, 5.82], [0.962, 4.756, 16.614], [8.178, 2.203, 12.744], [0.571, 7.324, 5.375], [4.574, 1.642, 6.193], [4.758, 7.742, 8.214], [5.573, 1.106, 11.797], [9.828, 2.379, 9.84], [6.987, 6.943, 12.218], [9.455, 8.168, 13.306], [0.358, 5.767, 5.814], [1.803, 2.989, 9.326], [0.396, 8.989, 10.312], [5.62, 6.753, 7.277], [9.351, 6.058, 8.34], [2.543, 5.175, 10.329], [8.992, 4.91, 9.444], [4.083, 9.208, 5.799], [4.469, 3.355, 9.477], [1.738, 4.834, 11.723], [9.804, 0.37, 7.033], [9.632, 7.391, 9.115], [4.896, 7.964, 5.075], [0.142, 5.61, 7.435], [4.504, 1.344, 7.798], [7.14, 1.046, 12.281], [0.532, 8.615, 18.278], [0.369, 1.413, 7.738], [4.37, 0.25, 5.376], [4.208, 3.569, 12.775], [9.456, 5.36, 5.079], [6.9, 8.362, 14.296], [3.315, 7.041, 8.38], [1.601, 9.841, 10.965], [7.953, 7.496, 13.428], [8.207, 6.273, 7.226], [3.06, 4.377, 6.134], [7.349, 2.369, 6.823], [6.718, 7.31, 18.456], [9.909, 4.846, 23.724], [6.412, 7.653, 23.78], [8.078, 9.946, 19.706], [1.163, 8.804, 23.349], [9.911, 10.096, 23.726], [8.16, 3.553, 23.353], [2.39, 4.973, 15.844], [1.161, 7.334, 21.958], [1.159, 4.81, 21.766], [2.91, 4.846, 23.72], [7.7, 0.221, 17.814], [9.646, 1.648, 12.972], [2.911, 0.97, 22.25], [1.286, 3.372, 17.693], [8.163, 8.803, 23.353], [6.408, 2.403, 23.781], [6.41, 0.967, 22.255], [1.16, 3.554, 23.348], [8.158, 2.082, 21.967], [6.436, 5.951, 20.105], [2.912, 6.22, 22.25], [8.292, 4.478, 19.743], [4.669, 10.059, 21.768], [6.224, 8.743, 19.817], [2.912, 7.656, 23.776], [4.666, 4.81, 21.768], [4.661, 3.554, 23.35], [2.786, 3.398, 19.973], [4.849, 6.34, 18.113], [1.284, 9.923, 19.549], [8.162, 7.333, 21.964], [4.189, 3.787, 18.002], [3.491, 8.432, 15.235], [8.16, 4.807, 21.77], [4.197, 3.999, 16.005], [9.822, 7.124, 18.017], [4.511, 4.952, 19.629], [4.663, 7.334, 21.962], [9.909, 0.968, 22.253], [5.72, 8.672, 17.262], [1.185, 0.55, 15.144], [9.904, 5.996, 20.046], [1.394, 0.77, 18.098], [8.16, 10.058, 21.77], [7.219, 9.583, 16.069], [6.41, 4.844, 23.727], [9.922, 0.264, 20.003], [4.218, 2.913, 14.227], [8.129, 5.561, 17.984], [1.159, 10.059, 21.766], [2.945, 2.132, 18.431], [9.914, 7.656, 23.776], [4.728, 10.075, 19.654], [4.664, 8.804, 23.351], [1.159, 2.083, 21.959], [1.091, 4.514, 19.701], [8.95, 0.01, 15.385], [6.501, 0.797, 20.102], [9.92, 3.395, 19.801], [6.412, 6.218, 22.254], [4.661, 2.084, 21.961], [9.91, 6.219, 22.252], [6.411, 10.094, 23.729], [2.912, 10.096, 23.719], [4.728, 1.031, 18.241], [2.909, 2.406, 23.774], [4.951, 5.017, 12.67], [6.543, 2.011, 18.056], [2.944, 0.682, 20.139], [9.911, 2.406, 23.778], [5.241, 5.661, 15.213], [10.342, 1.554, 16.668], [6.125, 3.228, 16.43], [2.879, 5.967, 20.135], [6.948, 4.867, 12.331], [3.602, 0.521, 14.814], [0.88, 5.683, 18.015], [10.282, 3.817, 15.794], [0.069, 6.431, 14.03], [3.247, 2.11, 16.338], [10.288, 10.3, 13.733], [7.549, 3.3, 13.815], [6.568, 3.43, 19.417], [0.198, 4.378, 11.415], [3.184, 8.972, 18.875], [5.666, 0.22, 15.491], [8.146, 7.825, 16.82], [8.531, 8.079, 19.279], [8.415, 5.989, 14.026], [7.961, 4.416, 15.96], [4.691, 7.202, 13.711], [3.754, 7.868, 17.227], [8.426, 2.739, 17.377]]}, "run_times": ["melt and quench of 2 cells with the learned potential PET-MAD, 64 runs (166 atoms): 2,127 to 7,478 s each on 4 vCPUs (AMD EPYC, Intel Xeon).", "r²SCAN relaxation, 128 runs (166 atoms): 109 to 1,569 s each on 16 vCPUs (AMD EPYC, Intel Xeon).", "HSE06 single point, 4 runs (166 atoms): 486 to 1,029 s each on 16 vCPUs (AMD EPYC, Intel Xeon)."]}